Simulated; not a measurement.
{"formula": "CaLu2O4", "space_group": "Pnma", "property": "point defect", "of": {"defect": "interstitial Ca"}, "method": {"name": "HSE06 supercell at one k-point, with the atoms held where r²SCAN left them after a search in PBEsol, and corrected for its size", "program": "VASP 6.6.1, with our DFT code for the band gap and the permittivities, and pydefect 0.10.1 for the correction", "known_error": "This sort of defect wasn't checked systematically, but donors' levels deeper than 0.1 eV were 0.3 eV from measured ones on average, and anion vacancies' 0.5 eV."}, "notes": ["Charges from +2 to −2 were calculated, in a supercell of 84 atoms whose images lie 9.7 Å apart. There, at one mean-value k-point, away from Γ, VASP relaxed 13 defect structures with PBEsol, and then, with r²SCAN, the best at each charge that the defect held. A relaxation stops, often at its first step in the second functional, once it is predicted to gain under 4 meV more in the first or 8 meV in the second, and that gain is counted. One that runs out of steps may have up to 50 meV left. The size correction (after Kumagai and Oba) uses a static permittivity of 18 to 48 by axis.", "Only its likeliest places were calculated, so a lower one may have been missed. Only the nearest neighbours are listed, so longer bonds may be left out.", "The remaining notes are on the crystal's structure and ground state.", "The gap in r²SCAN is typically 20 to 30% too narrow, by our tests."], "caution": "Some of these results are doubtful; see the notes after them.", "structure": {"cell": {"a": 9.692, "b": 3.285, "c": 11.549}, "sites": [["Ca", "4c", 0.2454, 0.25, 0.1489], ["Lu", "4c", 0.0769, 0.25, 0.8895], ["Lu", "4c", 0.0786, 0.25, 0.3876], ["O", "4c", 0.0781, 0.25, 0.5801], ["O", "4c", 0.2866, 0.25, 0.8185], ["O", "4c", 0.3685, 0.25, 0.5214], ["O", "4c", 0.491, 0.25, 0.2858]], "relaxed_in": "r²SCAN", "starting_structure": "a measured one from the Crystallography Open Database"}, "values": {"host_band_gap_eV": 5.35, "stable_charges": null, "transition_levels": null}, "ground_state": {"method": "r²SCAN", "program": "our DFT code", "energy_above_hull_meV_per_atom": 32, "magnetic_order": "none"}, "notes_on_the_results": {"notes": ["VASP then ran HSE06 on three of the defect's structures and on the perfect cell, with the atoms held. Those are the states that were stable in r²SCAN or might become so, and the hybrid hasn't tested any other charge. The valence-band top is the perfect cell's highest level, moved by r²SCAN's step from its k-point to the true top, and the gap of 5.3 eV is HSE06's by our DFT code.", "The study in r²SCAN has these doubts. At a charge of +1 the electron is loosely trapped. In our tests such ones came out up to 1.1 eV deeper than in HSE06, so that charge's energy and levels aren't settled. A charge more negative than 0 would be unusual for this defect, and isn't counted. Whether a charge more negative than +1 is stable isn't known, since that turns on an energy that this method can't give. The hybrid ran only on its structures, so a level beside a charge of −1 isn't settled here either.", "As the Fermi level rises through the gap, the defect's charge seems to go from +2 to −1. (+2/−1) isn't settled: at a charge of +1, the study in r²SCAN, with self-interaction taken out, traps its electron, and the hybrid binds it less than that study does, and by under 0.6 eV if at all, on a structure from that study. The charge of −1 may not be stable at all, since the state at a charge of 0 may lie lower.", "Counting from the valence-band top, the study from r²SCAN's energies, in the same gap, has (+2/+1) at 4.68 eV; (+1/−1) unsettled at 5.13 eV. That study's energy at a charge of +1 isn't plain r²SCAN's, whose self-interaction tends to spread a carrier. The trapped electron's energy is taken from its orbital, as calculated in the same structure without that carrier. Not all of that study's levels are settled.", "At a charge of +2, it has 5 O at 2.15 to 2.27 Å and 1 Ca at 2.44 Å, and one Ca atom has moved 0.7 Å away from it. At a charge of −1, with one unpaired electron and 64% of the atoms' spin on three Lu, it has 4 O at 2.08 to 2.19 Å, and 2 Lu atoms have moved 0.8 Å away from it.", "With self-interaction taken out, the study in r²SCAN traps an electron 0.66 eV from the conduction-band bottom, at a charge of +1. Methods can differ by half an eV or more on such a carrier, even on one structure.", "At a charge of −1 the defect has more electrons than its kind usually holds. The extra electrons may be trapped on the host's atoms beside it, and no run shows whether they would be lower if trapped far away.", "These further numbers aren't settled. A state at a charge of +1 isn't counted, since a carrier is bound less than in r²SCAN with its self-interaction taken out. If it is counted, then by HSE06's own states, at +2, +1 and −1, (+2/−1) lies 0.29 eV below the conduction-band bottom, and the metastable (+2/+1) lies 0.23 eV below the conduction-band bottom.", "HSE06 often makes so wide a gap too narrow, by a few tenths of an eV or, in the widest, by over 2 eV, so levels may lie further from one edge or both than is given, and one just inside the true gap may be missed."]}, "run_times": {"this_property": ["Our DFT code, r²SCAN single point (28 atoms, 24 k-points): 21 s on 4 vCPUs (Intel Xeon 6975P-C).", "Our DFT code, HSE06 single point (28 atoms, 12 k-points): 70 s on 16 vCPUs (Intel Xeon).", "Our DFT code, r²SCAN single point with band energies (28 atoms, 81 k-points, bands at 4 k-points): 30 s on 4 vCPUs (Intel Xeon 6975P-C).", "Our DFT code, r²SCAN DFPT Γ-point phonons, permittivity and Born charges with their ground state (28 atoms, 24 k-points, further k-points of its own for the field's response): 1.8 min on 16 vCPUs (AMD EPYC).", "pydefect, finite-size charge corrections, 24 runs: 2 to 12 s each on 4 vCPUs, summing to 92 s.", "Its runs, timed or not, include those on the perfect crystal, and the semilocal search for the defect's structures."]}}